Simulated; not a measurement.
{"formula": "Cu2MgSnSe4", "space_group": "I-4", "property": "Pockels effect", "method": {"name": "r²SCAN perturbation theory for χ⁽²⁾, the Raman tensors, the Born charges and the vibrations at Γ, in a clamped cell at 0 K and at low optical frequency", "program": "The DFT code, with our own scripts for combining those by Veithen, Gonze and Ghosez's formula", "known_error": "The error of these figures isn't known, since our tests against measurement counted no such run."}, "notes": ["Copper's filled 3d levels lie too high in r²SCAN, which often makes the gap far too narrow, so the electrons' response may be several times too large.", "The values leave out spin–orbit coupling.", "The remaining notes are on the crystal's structure and ground state.", "r²SCAN puts Cu's and Ag's filled d levels too high, so such a compound's gap is typically 0.6 to 1.1 eV too narrow, and can close."], "caution": "Some of these results are doubtful; see the notes after them.", "structure": {"cell": {"a": 5.754, "c": 11.597}, "sites": [["Cu", "2a", 0, 0, 0], ["Cu", "2c", 0, 0.5, 0.25], ["Mg", "2b", 0, 0, 0.5], ["Sn", "2d", 0, 0.5, 0.75], ["Se", "8g", 0.2267, 0.25, 0.1239]], "relaxed_in": "r²SCAN", "starting_structure": "a calculated one from the Open Quantum Materials Database"}, "values": {"largest_r_pm_per_V": null, "largest_n3r_pm_per_V": null, "largest_n3r_over_the_permittivity_along_the_field_pm_per_V": null}, "ground_state": {"method": "r²SCAN", "program": "dft", "energy_above_hull_meV_per_atom": 21, "magnetic_order": "none"}, "notes_on_the_results": {"notes": ["This run failed a check, so its figures are only in these notes, as calculated, and aren't given as values. In r²SCAN the gap is only 0.27 eV, under our limit of 0.3 eV, below which a response of third order may be far off. In r²SCAN the least direct gap is only 0.27 eV, under our limit of 0.7 eV, below which a response of third order depends strongly on the gap, and may not be converged. In r²SCAN the least direct gap is only 0.27 eV, under our limit of 0.3 eV, below which the response to a field may not be converged.", "The electrons' response keeps r²SCAN's own gap, which is about 0.3 eV on its k-mesh, though a mesh can miss the band edges. The cell is clamped, as above its acoustic resonances, so the part that a piezoelectric strain adds is left out.", "r in pm/V, with its electrons' and its ions' parts in brackets, and x, y and z along a, b and c: r₆₃ = −5.99 (−4.66, −1.33), r₄₁ = −4.95 (−4.76, −0.18), r₅₁ = +2.72 (+2.28, +0.44), r₁₃ = +2.42 (+2.24, +0.18), and symmetry gives the rest.", "The largest coefficient for any polarisation of the light and direction of the field is 6.88 pm/V, for light polarised at θ = 60° from z and φ = −34° from x, and a field at θ = 46° from z and φ = −27° from x. The clamped permittivity along that field is 13.6.", "Of that coefficient, taken as positive, the electrons give +5.98 pm/V and the ions +0.91. The ions' largest parts come from the vibrations at 160 cm⁻¹ (+0.91 pm/V, with its kinetic energy 51% on Cu and 37% on Se), 215 cm⁻¹ (−0.56 pm/V, with 57% on Se and 43% on Sn) and 221 cm⁻¹ (−0.54 pm/V, with 60% on Se and 39% on Sn).", "The electrons' refractive index n at low frequency is 3.369 for light polarised across c and 3.333 along it. A field E changes the refractive index n by −n³rE/2.", "The product n³r reaches 261 pm/V, for about the same light and field as r.", "The ratio of n³r to the clamped permittivity along the field reaches 19.2 pm/V, for about the same light and field as r."]}, "run_times": {"this_property": ["r²SCAN DFPT Raman tensors and χ⁽²⁾ with their ground state (8 atoms, 4×4×4 k-mesh, 8×8×8 k-mesh for the density and further k-points of its own for the field's response): 40 min on 16 vCPUs (AMD EPYC).", "r²SCAN DFPT Γ-point phonons, permittivity and Born charges with their ground state (8 atoms, 200 k-points, 10×10×10 k-mesh for the density and further k-points of its own for the field's response): 1.9 min on 16 vCPUs (AMD EPYC).", "Together these used 11 vCPU-hours."]}}